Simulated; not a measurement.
{"formula": "CuAlO2", "space_group": "R-3m", "property": "point defect", "of": {"defect": "Cu vacancy"}, "method": {"name": "HSE06 supercell at one k-point, with the atoms held where r²SCAN left them after a search in PBEsol, and corrected for its size", "program": "VASP 6.6.1, with our DFT code for the band gap and the permittivities, and pydefect 0.10.1 for the correction", "known_error": "This sort of defect wasn't checked systematically, but donors' levels deeper than 0.1 eV were 0.3 eV from measured ones on average, and anion vacancies' 0.5 eV."}, "notes": ["Charges from +1 to −1 were calculated, in a supercell of 80 atoms whose images lie 9.9 Å apart. There, at one mean-value k-point, away from Γ, VASP relaxed eight defect structures with PBEsol, and then, with r²SCAN, the best at each charge that the defect held. A relaxation stops, often at its first step in the second functional, once it is predicted to gain under 4 meV more in the first or 8 meV in the second, and that gain is counted. One that runs out of steps may have up to 50 meV left. The size correction (after Kumagai and Oba) uses a static permittivity of 6.7 to 10.2 by axis.", "The remaining notes are on the crystal's structure and ground state.", "r²SCAN puts Cu's and Ag's filled d levels too high, so such a compound's gap is typically 0.8 to 1.5 eV too narrow, and can close."], "caution": "Some of these results are doubtful; see the notes after them.", "values": {"host_band_gap_eV": 3.48, "stable_charges": [0, -1], "transition_levels": [{"charges": "0/-1", "above_valence_band_eV": null, "below_conduction_band_eV": null}]}, "structure": {"cell": {"a": 2.845, "c": 16.943}, "sites": [["Cu", "3a", 0, 0, 0], ["Al", "3b", 0, 0, 0.5], ["O", "6c", 0, 0, 0.1098]], "relaxed_in": "r²SCAN", "starting_structure": "a calculated one from the Materials Project"}, "ground_state": {"method": "r²SCAN", "program": "our DFT code", "energy_above_hull_meV_per_atom": 0, "magnetic_order": "none"}, "notes_on_the_results": {"notes": ["VASP then ran HSE06 on three of the defect's structures and on the perfect cell, with the atoms held. Those are the states that were stable in r²SCAN or might become so, and the hybrid hasn't tested any other charge. The valence-band top is the perfect cell's highest level, moved by r²SCAN's step from its k-point to the true top, and the gap of 3.5 eV is HSE06's by our DFT code.", "A carrier is widely spread in the hybrid. In so small a cell its exchange with itself and the size correction then make its level too deep, so that isn't settled. In our tests such acceptors came out 0.15 to 0.35 eV deeper than measured.", "As the Fermi level rises through the gap, the defect's charge goes from 0 to −1. (0/−1) isn't settled, and came out 0.42 eV above the valence-band top and 3.07 eV below the conduction-band bottom. No positive state was found to be stable in the gap.", "Counting from the valence-band top, the study from r²SCAN's energies, in the same gap, has (0/−1) at 0.14 eV.", "At a charge of −1, its 2 nearest O (at first 1.86 Å away) move about 0.05 Å outwards. At a charge of 0, with one unpaired electron and 71% of the atoms' spin on eight Cu, its 2 nearest O (at first 1.86 Å away) move about 0.05 Å outwards.", "In HSE06 some of the charge is in a band at a charge of +1, so that state is left out.", "At a charge of 0 a carrier has a wide orbital, which in so small a cell gains up to 0.17 eV too much by exchange with itself, so it may be bound that much less.", "HSE06 often makes so wide a gap too narrow, by a few tenths of an eV or, in the widest, by over 2 eV, so levels may lie further from one edge or both than is given, and one just inside the true gap may be missed."]}, "run_times": {"this_property": ["Our DFT code, r²SCAN single point (4 atoms, 256 k-points): 4 s on 4 vCPUs (Intel Xeon).", "Our DFT code, HSE06 single point with band energies (4 atoms, 256 k-points, bands at 5 k-points): 23 s on 16 vCPUs (AMD EPYC).", "Our DFT code, r²SCAN single point with band energies (4 atoms, 500 k-points, bands at 4 k-points): 5 s on 4 vCPUs (AMD EPYC).", "Our DFT code, r²SCAN DFPT Γ-point phonons, permittivity and Born charges with their ground state (4 atoms, 400 k-points, further k-points of its own for the field's response): 13 s on 4 vCPUs (AMD EPYC).", "pydefect, finite-size charge corrections, 10 runs: 2 to 3 s each on 4 vCPUs, summing to 21 s.", "Its runs, timed or not, include those on the perfect crystal, and the semilocal search for the defect's structures."]}}